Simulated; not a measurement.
{"material": "Ca(111) on Li₃PO₄(110) (lithiophosphate structure)", "family": "metal films on ceramics with which they would react", "design": {"metal": "Ca(111)", "substrate": "Li3PO4(110)"}, "interface": "Ca(111) on Li₃PO₄(110) (lithiophosphate structure)", "metal_structure": "fcc", "model": "A clean film on a clean face, at 0 K. It is strained to a common cell with at least six of its atoms to a layer, and never to a smaller one or a multiple of that, even where the two lattices match, so it usually meets the face at many different sites. The work of adhesion is the work to part them, or twice the metal's surface energy if that is less. The contact angle follows from it by the Young–Dupré equation.", "method": "r²SCAN+rVV10 with PAW at 450 eV, in the DFT code. The learned potential PET-MAD searched for the face's reconstruction and the film's placing, and DFT relaxed the lowest that it found, with the ceramic's lower half held and the film's outer layers rigid. There is no dipole correction. Each material's crystal and surface energy, and an insulator's band edges, were calculated once beforehand, and aren't among this design's timed runs.", "check_against_measurements": {"summary": "This method failed its check. On 45 pairs that would react, changes in the work of adhesion were 1.3 J/m² from those of liquid drops, mostly read at second hand, where 0.45 was allowed and predicting none gives 0.94. Under half of the large changes had the right sign. The drops' works were divided by 0.78, for temperature. A real drop lies on the products of its reaction, while this film lies on the unreacted crystal. The angle was not scored, and the height and any barrier are unchecked.", "properties": {}}, "known_limit": "The work to part is the strained film's, while the metal's surface energy is the unstrained one. The contact angle, the cap on the work of adhesion and any interface energy therefore mix the two, and may be biased where the strain changes the film's area by over 5%, as it does in this cell. The size of that bias wasn't calculated.", "work_of_adhesion_J_per_m2": 0.36, "work_to_part_J_per_m2": 0.36, "work_to_part_before_sides_relax_J_per_m2": 0.6, "work_to_part_by_PET_MAD_J_per_m2": 0.33, "given_back_as_sides_relax_J_per_m2": {"film": 0.14, "ceramic": 0.1}, "contact_angle_degrees": 111, "metal_surface_energy_J_per_m2": 0.56, "ceramic_surface_energy_mean_of_both_faces_J_per_m2": 0.68, "first_layer_above_highest_ceramic_atom_angstrom": 2.19, "first_layer_to_nearest_ceramic_atom": {"Ca–Li": {"least_angstrom": 2.93, "mean_angstrom": 3.16, "film_atoms": 8, "film_atoms_near_the_least": 5, "near_means_within_angstrom": 0.35}, "Ca–O": {"least_angstrom": 2.4, "mean_angstrom": 2.78, "film_atoms": 8, "film_atoms_near_the_least": 7, "near_means_within_angstrom": 0.35}, "Ca–P": {"least_angstrom": 3.42, "mean_angstrom": 3.88, "film_atoms": 8, "film_atoms_near_the_least": 3, "near_means_within_angstrom": 0.35}}, "in_the_top_angstrom_of_a_cell_of_the_bare_face": "3 Li and 3 O", "area_angstrom2": 115.2, "film_principal_strains": [0.0627, 0.0168], "angle_as_laid_between_film_shortest_in_plane_bond_and_face_shortest_repeat_degrees": 28.9, "k_mesh": [3, 2, 1], "electron_barrier_with_HSE06_edges_eV": 2.44, "ceramic_HSE06_gap_on_its_mesh_eV": 8.09, "barrier_range_over_the_middle_atoms_eV": 0.41, "barrier_definition": "The bulk's HSE06 conduction edge, lined up on the electrostatic potential at the slab's middle atoms, less the slab's r²SCAN+rVV10 Fermi level. The range is the span of those atoms' line-ups. That span is between single sites of a thin, relaxed slab, and isn't the mean's error. In 173 test designs the innermost atoms alone moved the mean by at most about 0.25 eV.", "bulk_HSE06_and_r2SCAN_edges_seconds_on_16_CPUs": 37, "crystals": ["Li₃PO₄ is indexed in Pmn21, with a = 6.056 Å, b = 5.193 Å, c = 4.814 Å, as DFT relaxed it. It started from the Crystallography Open Database's entry 9012500, which PET-MAD relaxed first."], "structure_relaxed_by_PET_MAD": {"cell_angstrom": [[-7.978, 0.0, 0.0], [0.0, -14.442, 0.0], [0.0, 0.0, 33.533]], "elements": ["Li", "Li", "Li", "O", "O", "O", "Li", "Li", "Li", "O", "O", "O", "Li", "Li", "Li", "O", "O", "O", "P", "P", "P", "O", "O", "O", "O", "O", "O", "P", "P", "P", "O", "O", "O", "Li", "Li", "Li", "O", "O", "O", "Li", "Li", "Li", "O", "O", "O", "Li", "Li", "Li", "Li", "Li", "Li", "O", "O", "O", "Li", "Li", "Li", "O", "O", "O", "Li", "Li", "Li", "O", "O", "O", "P", "P", "P", "O", "O", "O", "O", "O", "O", "P", "P", "P", "O", "O", "O", "Li", "Li", "Li", "O", "O", "O", "Li", "Li", "Li", "O", "O", "O", "Li", "Li", "Li", "Li", "Li", "Li", "O", "O", "O", "Li", "Li", "Li", "O", "O", "O", "Li", "Li", "Li", "O", "O", "O", "P", "P", "P", "O", "O", "O", "O", "O", "O", "P", "P", "P", "O", "O", "O", "Li", "Li", "Li", "O", "O", "O", "Li", "Li", "Li", "O", "O", "O", "Li", "Li", "Li", "Ca", "Ca", "Ca", "Ca", "Ca", "Ca", "Ca", "Ca", "Ca", "Ca", "Ca", "Ca", "Ca", "Ca", "Ca", "Ca", "Ca", "Ca", "Ca", "Ca", "Ca", "Ca", "Ca", "Ca", "Ca", "Ca", "Ca", "Ca", "Ca", "Ca", "Ca", "Ca"], "positions_angstrom": [[-0.429, -7.266, 5.5], [-0.429, -2.452, 5.5], [-0.429, -12.08, 5.5], [-0.697, -9.132, 5.542], [-0.697, -4.318, 5.542], [-0.697, -13.947, 5.542], [-6.888, -4.865, 5.764], [-6.888, -0.051, 5.764], [-6.888, -9.679, 5.764], [-6.638, -6.725, 5.896], [-6.638, -1.911, 5.896], [-6.638, -11.539, 5.896], [-3.347, -7.255, 6.387], [-3.347, -2.441, 6.387], [-3.347, -12.069, 6.387], [-3.081, -9.1, 6.429], [-3.081, -4.286, 6.429], [-3.081, -13.914, 6.429], [-1.663, -4.824, 6.629], [-1.663, -0.01, 6.629], [-1.663, -9.638, 6.629], [-1.699, -6.38, 6.589], [-1.699, -1.566, 6.589], [-1.699, -11.194, 6.589], [-6.134, -8.795, 7.226], [-6.134, -3.981, 7.226], [-6.134, -13.609, 7.226], [-6.155, -7.252, 7.259], [-6.155, -2.438, 7.259], [-6.155, -12.066, 7.259], [-4.726, -6.739, 7.559], [-4.726, -1.925, 7.559], [-4.726, -11.553, 7.559], [-4.468, -4.806, 7.633], [-4.468, -14.434, 7.633], [-4.468, -9.62, 7.633], [-1.143, -9.196, 8.03], [-1.143, -4.382, 8.03], [-1.143, -14.011, 8.03], [-1.027, -7.213, 8.252], [-1.027, -2.399, 8.252], [-1.027, -12.027, 8.252], [-7.118, -6.779, 8.376], [-7.118, -1.965, 8.376], [-7.118, -11.593, 8.376], [-7.283, -4.808, 8.583], [-7.283, -14.436, 8.583], [-7.283, -9.622, 8.583], [-3.927, -7.223, 9.32], [-3.927, -2.409, 9.32], [-3.927, -12.037, 9.32], [-4.097, -9.18, 9.508], [-4.097, -4.366, 9.508], [-4.097, -13.994, 9.508], [-2.206, -4.82, 9.596], [-2.206, -0.006, 9.596], [-2.206, -9.634, 9.596], [-2.061, -6.758, 9.834], [-2.061, -1.944, 9.834], [-2.061, -11.572, 9.834], [-6.733, -7.229, 10.225], [-6.733, -2.415, 10.225], [-6.733, -12.043, 10.225], [-6.485, -9.16, 10.342], [-6.485, -4.346, 10.342], [-6.485, -13.974, 10.342], [-5.052, -4.86, 10.616], [-5.052, -0.046, 10.616], [-5.052, -9.674, 10.616], [-5.071, -6.403, 10.638], [-5.071, -1.589, 10.638], [-5.071, -11.217, 10.638], [-1.559, -8.81, 11.215], [-1.562, -3.993, 11.213], [-1.534, -13.624, 11.209], [-1.587, -7.269, 11.211], [-1.577, -2.452, 11.202], [-1.57, -12.081, 11.2], [-0.156, -6.754, 11.527], [-0.143, -1.945, 11.505], [-0.142, -11.556, 11.5], [-7.884, -4.83, 11.566], [-7.859, -0.021, 11.575], [-7.871, -9.63, 11.574], [-4.575, -9.161, 12.011], [-4.575, -4.357, 12.012], [-4.557, -13.987, 12.007], [-4.418, -7.234, 12.208], [-4.399, -2.424, 12.184], [-4.396, -12.056, 12.176], [-2.546, -6.783, 12.338], [-2.526, -1.95, 12.327], [-2.528, -11.604, 12.325], [-2.728, -4.831, 12.464], [-2.688, -0.007, 12.465], [-2.719, -9.661, 12.47], [-7.355, -7.201, 13.247], [-7.323, -2.436, 13.176], [-7.287, -12.064, 13.151], [-7.475, -9.158, 13.562], [-7.525, -4.384, 13.528], [-7.416, -13.999, 13.512], [-5.618, -4.821, 13.512], [-5.561, -14.469, 13.51], [-5.599, -9.648, 13.514], [-5.461, -6.732, 13.92], [-5.512, -2.003, 13.806], [-5.475, -11.584, 13.779], [-2.199, -7.236, 14.172], [-2.109, -2.433, 14.122], [-2.104, -12.079, 14.13], [-1.908, -9.186, 14.291], [-1.98, -4.381, 14.283], [-1.787, -13.964, 14.398], [-0.552, -4.853, 14.599], [-0.372, -0.076, 14.619], [-0.498, -9.736, 14.578], [-0.542, -6.394, 14.658], [-0.433, -1.612, 14.587], [-0.457, -11.272, 14.543], [-4.952, -8.829, 15.195], [-4.945, -4.055, 15.168], [-4.829, -13.598, 15.124], [-5.033, -7.297, 15.282], [-4.912, -2.508, 15.13], [-4.863, -12.05, 15.113], [-3.644, -6.762, 15.718], [-3.502, -1.964, 15.318], [-3.463, -11.496, 15.322], [-3.311, -4.859, 15.549], [-3.23, -0.107, 15.366], [-3.277, -9.665, 15.479], [-8.068, -9.328, 16.035], [-8.088, -4.284, 15.99], [-7.77, -14.087, 16.019], [-7.976, -7.417, 16.085], [-7.591, -2.446, 15.974], [-7.548, -12.177, 15.926], [-6.082, -6.899, 16.379], [-5.792, -2.044, 16.334], [-5.773, -11.544, 16.285], [-6.296, -4.966, 16.192], [-5.88, -0.133, 16.275], [-6.235, -9.658, 16.238], [-6.65, -6.97, 18.75], [-5.121, -17.517, 18.49], [-7.63, -14.253, 18.595], [-4.949, -11.117, 18.495], [-11.077, -7.037, 18.161], [-9.07, -18.191, 18.4], [-11.238, -14.429, 18.996], [-8.908, -10.264, 18.377], [-9.072, -8.286, 21.602], [-7.148, -19.157, 21.665], [-9.208, -15.738, 21.714], [-7.098, -11.963, 21.605], [-5.043, -8.491, 21.625], [-11.219, -19.258, 21.481], [-5.285, -15.571, 21.77], [-10.985, -11.95, 21.695], [-11.131, -9.671, 24.83], [-9.137, -6.06, 24.83], [-11.131, -16.892, 24.83], [-9.137, -13.281, 24.83], [-7.142, -9.671, 24.83], [-5.148, -6.06, 24.83], [-7.142, -16.892, 24.83], [-5.148, -13.281, 24.83], [-7.142, -7.264, 28.033], [-5.148, -18.095, 28.033], [-7.142, -14.485, 28.033], [-5.148, -10.874, 28.033], [-11.131, -7.264, 28.033], [-9.137, -18.095, 28.033], [-11.131, -14.485, 28.033], [-9.137, -10.874, 28.033]]}, "structure_relaxed_by_DFT": {"cell_angstrom": [[-7.978, 0.0, 0.0], [0.0, -14.442, 0.0], [0.0, 0.0, 33.533]], "elements": ["Li", "Li", "Li", "O", "O", "O", "Li", "Li", "Li", "O", "O", "O", "Li", "Li", "Li", "O", "O", "O", "P", "P", "P", "O", "O", "O", "O", "O", "O", "P", "P", "P", "O", "O", "O", "Li", "Li", "Li", "O", "O", "O", "Li", "Li", "Li", "O", "O", "O", "Li", "Li", "Li", "Li", "Li", "Li", "O", "O", "O", "Li", "Li", "Li", "O", "O", "O", "Li", "Li", "Li", "O", "O", "O", "P", "P", "P", "O", "O", "O", "O", "O", "O", "P", "P", "P", "O", "O", "O", "Li", "Li", "Li", "O", "O", "O", "Li", "Li", "Li", "O", "O", "O", "Li", "Li", "Li", "Li", "Li", "Li", "O", "O", "O", "Li", "Li", "Li", "O", "O", "O", "Li", "Li", "Li", "O", "O", "O", "P", "P", "P", "O", "O", "O", "O", "O", "O", "P", "P", "P", "O", "O", "O", "Li", "Li", "Li", "O", "O", "O", "Li", "Li", "Li", "O", "O", "O", "Li", "Li", "Li", "Ca", "Ca", "Ca", "Ca", "Ca", "Ca", "Ca", "Ca", "Ca", "Ca", "Ca", "Ca", "Ca", "Ca", "Ca", "Ca", "Ca", "Ca", "Ca", "Ca", "Ca", "Ca", "Ca", "Ca", "Ca", "Ca", "Ca", "Ca", "Ca", "Ca", "Ca", "Ca"], "positions_angstrom": [[-0.429, -7.266, 5.5], [-0.429, -2.452, 5.5], [-0.429, -12.08, 5.5], [-0.697, -9.132, 5.542], [-0.697, -4.318, 5.542], [-0.697, -13.947, 5.542], [-6.888, -4.865, 5.764], [-6.888, -0.051, 5.764], [-6.888, -9.679, 5.764], [-6.638, -6.725, 5.896], [-6.638, -1.911, 5.896], [-6.638, -11.539, 5.896], [-3.347, -7.255, 6.387], [-3.347, -2.441, 6.387], [-3.347, -12.069, 6.387], [-3.081, -9.1, 6.429], [-3.081, -4.286, 6.429], [-3.081, -13.914, 6.429], [-1.663, -4.824, 6.629], [-1.663, -0.01, 6.629], [-1.663, -9.638, 6.629], [-1.699, -6.38, 6.589], [-1.699, -1.566, 6.589], [-1.699, -11.194, 6.589], [-6.134, -8.795, 7.226], [-6.134, -3.981, 7.226], [-6.134, -13.609, 7.226], [-6.155, -7.252, 7.259], [-6.155, -2.438, 7.259], [-6.155, -12.066, 7.259], [-4.726, -6.739, 7.559], [-4.726, -1.925, 7.559], [-4.726, -11.553, 7.559], [-4.468, -4.806, 7.633], [-4.468, -14.434, 7.633], [-4.468, -9.62, 7.633], [-1.143, -9.196, 8.03], [-1.143, -4.382, 8.03], [-1.143, -14.011, 8.03], [-1.027, -7.213, 8.252], [-1.027, -2.399, 8.252], [-1.027, -12.027, 8.252], [-7.118, -6.779, 8.376], [-7.118, -1.965, 8.376], [-7.118, -11.593, 8.376], [-7.283, -4.808, 8.583], [-7.283, -14.436, 8.583], [-7.283, -9.622, 8.583], [-3.927, -7.223, 9.32], [-3.927, -2.409, 9.32], [-3.927, -12.037, 9.32], [-4.097, -9.18, 9.508], [-4.097, -4.366, 9.508], [-4.097, -13.994, 9.508], [-2.206, -4.82, 9.596], [-2.206, -0.006, 9.596], [-2.206, -9.634, 9.596], [-2.061, -6.758, 9.834], [-2.061, -1.944, 9.834], [-2.061, -11.572, 9.834], [-6.733, -7.229, 10.225], [-6.733, -2.415, 10.225], [-6.733, -12.043, 10.225], [-6.485, -9.16, 10.342], [-6.485, -4.346, 10.342], [-6.485, -13.974, 10.342], [-5.052, -4.86, 10.616], [-5.052, -0.046, 10.616], [-5.052, -9.674, 10.616], [-5.071, -6.403, 10.638], [-5.071, -1.589, 10.638], [-5.071, -11.217, 10.638], [-1.564, -8.815, 11.198], [-1.56, -3.999, 11.191], [-1.536, -13.63, 11.192], [-1.585, -7.272, 11.216], [-1.572, -2.455, 11.207], [-1.567, -12.087, 11.206], [-0.151, -6.76, 11.505], [-0.136, -1.949, 11.482], [-0.138, -11.56, 11.481], [-7.885, -4.831, 11.598], [-7.857, -0.02, 11.614], [-7.873, -9.628, 11.612], [-4.572, -9.158, 11.997], [-4.569, -4.349, 11.996], [-4.552, -13.982, 11.992], [-4.428, -7.227, 12.238], [-4.403, -2.409, 12.215], [-4.402, -12.051, 12.208], [-2.541, -6.781, 12.331], [-2.516, -1.955, 12.322], [-2.521, -11.608, 12.322], [-2.718, -4.818, 12.511], [-2.67, 0.001, 12.549], [-2.712, -9.656, 12.526], [-7.347, -7.204, 13.279], [-7.321, -2.443, 13.21], [-7.296, -12.066, 13.198], [-7.485, -9.161, 13.51], [-7.525, -4.393, 13.478], [-7.42, -14.001, 13.464], [-5.62, -4.818, 13.53], [-5.553, -14.458, 13.545], [-5.607, -9.652, 13.538], [-5.457, -6.726, 13.861], [-5.523, -1.989, 13.758], [-5.491, -11.588, 13.743], [-2.196, -7.225, 14.22], [-2.087, -2.424, 14.164], [-2.091, -12.079, 14.176], [-1.905, -9.178, 14.275], [-1.959, -4.373, 14.271], [-1.784, -13.969, 14.372], [-0.527, -4.848, 14.588], [-0.357, -0.065, 14.603], [-0.488, -9.716, 14.57], [-0.523, -6.393, 14.64], [-0.409, -1.605, 14.574], [-0.446, -11.256, 14.546], [-4.955, -8.814, 15.143], [-4.927, -4.036, 15.112], [-4.806, -13.587, 15.103], [-5.024, -7.278, 15.239], [-4.914, -2.487, 15.091], [-4.869, -12.037, 15.09], [-3.622, -6.753, 15.636], [-3.508, -1.929, 15.246], [-3.473, -11.463, 15.254], [-3.29, -4.82, 15.599], [-3.166, -0.075, 15.542], [-3.271, -9.64, 15.546], [-8.039, -9.271, 15.994], [-8.042, -4.26, 15.948], [-7.745, -14.049, 15.973], [-7.998, -7.36, 16.146], [-7.648, -2.372, 16.082], [-7.609, -12.118, 16.053], [-6.06, -6.862, 16.327], [-5.79, -2.024, 16.292], [-5.776, -11.52, 16.25], [-6.242, -4.902, 16.269], [-5.838, -0.085, 16.344], [-6.205, -9.59, 16.306], [-6.631, -6.897, 18.741], [-5.162, -17.361, 18.479], [-7.728, -14.192, 18.57], [-4.99, -11.136, 18.482], [-11.061, -7.006, 18.124], [-9.083, -18.212, 18.411], [-11.276, -14.302, 19.075], [-8.946, -10.17, 18.398], [-9.054, -8.192, 21.589], [-7.156, -19.106, 21.663], [-9.209, -15.735, 21.718], [-7.083, -11.932, 21.581], [-5.011, -8.482, 21.581], [-11.267, -19.22, 21.456], [-5.322, -15.51, 21.77], [-10.941, -11.88, 21.729], [-11.127, -9.677, 24.782], [-9.132, -6.067, 24.782], [-11.127, -16.898, 24.782], [-9.132, -13.288, 24.782], [-7.138, -9.677, 24.782], [-5.143, -6.067, 24.782], [-7.138, -16.898, 24.782], [-5.143, -13.288, 24.782], [-7.138, -7.27, 27.985], [-5.143, -18.102, 27.985], [-7.138, -14.492, 27.985], [-5.143, -10.881, 27.985], [-11.127, -7.27, 27.985], [-9.132, -18.102, 27.985], [-11.127, -14.492, 27.985], [-9.132, -10.881, 27.985]]}, "notes_on_the_results": {"warnings": ["By PET-MAD's energies of known phases, these two would react, by 0.68 eV an atom. This is their contact before any new phase has grown."]}, "run_times": ["search of a film's placings with PET-MAD (176 atoms): 232 s on 16 vCPUs (AMD EPYC).", "r²SCAN+rVV10 relaxation of a slab, 5 runs (32 to 176 atoms): 29 to 611 s each on 16 vCPUs (Intel Xeon).", "r²SCAN+rVV10 levels of a slab (176 atoms): 184 s on 16 vCPUs (Intel Xeon)."]}